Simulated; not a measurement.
{"formula": "Sr2PtIrO6", "space_group": "C2/m", "property": "surface energy and band edges", "of": {"face": "(3 1 -1)", "termination": "O, with O at 0.25 Å, O at 0.45 Å and Sr at 0.84 Å beneath it as cut"}, "method": {"name": "r²SCAN on a slab, with HSE06 for the band edges that are marked so", "program": "dft", "known_error": "Magnets with a gap are untested, and on ten faces of other crystals ionisation energies were on average 0.8 eV too low in r²SCAN and 0.4 eV off in HSE06, and up to 1.7 and 1.1 too low."}, "notes": ["The slab was started in the crystal's magnetic order, and no other was tried at the face.", "The moments are sizes, for each element's outermost atoms, however deep those lie. Each is within a sphere whose radius is about 0.4 of its atom's shortest bond, so a change in that bond at the face changes the value by that alone.", "The cut breaks 12.4 Sr–O (2.54 to 2.92 Å) and 4.1 Ir–O (1.98 Å) bonds per nm², for the two new faces together.", "The slab's atoms weren't shaken in DFT, so any distortion that orders the orbitals at the face may have been missed. In our tests with a U on six faces whose ions have a choice of orbitals, shaking lowered two surface energies, by 12 and 23%.", "The slab is bare and stoichiometric. A learned potential (PET-OMat) chose its cut and starting positions, from which r²SCAN relaxed it, with its middle held. A reconstruction may have been missed.", "The remaining notes are on the crystal's structure and ground state.", "The ground state's two gaps alone don't show whether spin–orbit coupling has inverted the bands.", "With spin–orbit coupling a gap in r²SCAN is usually too narrow, unless the bands are inverted, so it needn't be nearer the real one than the gap without.", "The magnetic orders were compared without spin–orbit coupling, which is strong on Ir, and can change which is lowest.", "r²SCAN can choose the wrong magnetic order, or give one to a crystal that really has none."], "caution": "Some of these results are doubtful; see the notes after them.", "structure": {"cell": {"a": 10.709, "b": 5.384, "c": 4.956, "beta": 108.01}, "sites": [["Sr", "4i", 0.2282, 0, 0.713], ["Pt", "2a", 0, 0, 0], ["Ir", "2d", 0, 0.5, 0.5], ["O", "4i", 0.3302, 0, 0.2305], ["O", "8j", 0.0747, 0.2473, 0.3046]], "relaxed_in": "r²SCAN", "starting_structure": "a calculated one from the Alexandria database", "slab": {"atoms": 120, "thickness_A": 16.8, "surface_cell": {"a": 6.64, "b": 14.63, "gamma": 92.2}}}, "values": {"surface_energy_J_per_m2": 0.95, "ionisation_energy_eV": 4.75, "electron_affinity_eV": 4.44, "ionisation_energy_hse06_eV": 5.55, "electron_affinity_hse06_eV": 4.39, "gap_at_face_eV": 0.31, "tensile_surface_stress_averaged_over_directions_N_per_m": 0.8, "outer_atoms_move_out_from_slab_middle_A": {"O": -0.1}, "moment_within_spheres_of_topmost_atoms_μB": {"O": 0.21, "Ir": 0.75}, "their_moment_within_spheres_in_the_crystal_μB": {"O": 0.09, "Ir": 0.97}}, "ground_state": {"method": "r²SCAN", "program": "dft", "energy_above_hull_meV_per_atom": 35, "magnetic_order": "antiferromagnetic"}, "notes_on_the_results": {"notes": ["The values leave out spin–orbit coupling, which takes the crystal's gap from 0.31 to 0.16 eV, and can move both band edges. If it inverts the bands, the real face may have states that cross the gap.", "The remaining notes are on the crystal's structure and ground state.", "Without a U, the gap in r²SCAN of a compound with moments on an open d shell can be several times too narrow."]}, "run_times": {"this_property": ["The learned potential PET-OMat, first guess at the structure, which DFT may not use (20 atoms): 12 s on 4 vCPUs (AMD EPYC).", "The learned potential PET-OMat, screening and relaxations of candidate slabs, 4 runs: from 99 s (at most 96 atoms, 1 face) to 11 min (at most 200 atoms, 2 faces) on 16 vCPUs, summing to 22 min.", "r²SCAN relaxation in a fixed cell, 10 runs (spin-polarised, cell with vacuum): from 42 s (40 atoms, 15 k-points, 5 steps) to 13 min (100 atoms, 12 k-points, 10 steps) on 16 vCPUs, summing to 41 min.", "r²SCAN single point, 19 runs (spin-polarised): from 19 s (20 atoms, 126 k-points) to 6.4 min (100 atoms, 20 k-points, cell with vacuum) on 16 vCPUs, summing to 37 min.", "r²SCAN single point with band energies, 6 runs (spin-polarised): from 10 s (20 atoms, 81 k-points, bands at 1 k-point) to 19 min (100 atoms, 20 k-points, bands at 20 k-points, cell with vacuum) on 16 vCPUs, summing to 49 min.", "r²SCAN single point with band energies (20 atoms, 30 k-points, bands at 1 k-point, spin-polarised): 31 s on 4 vCPUs (Intel Xeon).", "HSE06 single point with band energies (20 atoms, 30 k-points, bands at 5 k-points, spin-polarised): 39 s on 16 vCPUs (AMD EPYC).", "HSE06 single point, 5 runs (6 k-points, spin-polarised, cell with vacuum): from 5.2 min (40 atoms) to 13 min (60 atoms) on 16 vCPUs, summing to 46 min.", "Together these used 52 vCPU-hours.", "These runs were for 5 cuts of its faces together."]}}